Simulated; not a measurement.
{"formula": "CoTi(PO4)2", "space_group": "P1", "property": "electric field gradients and quadrupole couplings", "method": {"name": "r²SCAN+U (U = 2.3 eV on Co and 1.4 eV on Ti)", "program": "dft", "known_error": "In our tests on 74 crystals, none a known magnet or with a U, 83 quadrupole couplings lay typically 10% from the measured ones, but small ones can be far off, and in four salts with nearly degenerate d orbitals Fe's Mössbauer splittings were mostly 1.6 to 3 times too large."}, "notes": ["The gradients are for atoms at rest. Vzz is the tensor's principal value of largest size. A coupling is the size of eQVzz/h, for the isotope's tabulated quadrupole moment Q (Stone, IAEA, INDC(NDS)-0833, 2021). A site's number counts its element's sites in the structure's order.", "The gradients are those of the magnetic state, whose order, uneven filling of the orbitals or slight distortion can give a site a gradient or an asymmetry that the structure's symmetry forbids. Where it makes a site's atoms differ, the largest is given. An NQR line leaves out the hyperfine field of that order, which would split it.", "The remaining notes are on the crystal's structure and ground state.", "In our tests on oxides, the gap in r²SCAN with a U missed measured ones by 0.5 eV on average, and was about as often too wide as too narrow.", "r²SCAN+U can choose the wrong magnetic order, or give one to a crystal that really has none.", "With a U, an order of the d orbitals can distort a crystal far more than it really does."], "caution": "Some of these results are doubtful; see the notes after them.", "structure": {"cell": {"a": 8.444, "b": 8.447, "c": 8.456, "alpha": 60.84, "beta": 60.92, "gamma": 60.99}, "sites": [["Co", "1a", 0, 0, 0], ["Co", "1a", 0.1379, 0.1357, 0.1435], ["Co", "1a", 0.4976, 0.4983, 0.5022], ["Ti", "1a", 0.352, 0.3504, 0.3541], ["Ti", "1a", 0.6425, 0.6416, 0.6455], ["Ti", "1a", 0.8555, 0.8529, 0.8571], ["P", "1a", 0.0437, 0.7431, 0.457], ["P", "1a", 0.2446, 0.5403, 0.953], ["P", "1a", 0.4551, 0.0416, 0.7476], ["P", "1a", 0.542, 0.9498, 0.2463], ["P", "1a", 0.7444, 0.4529, 0.0467], ["P", "1a", 0.9494, 0.2437, 0.5439], ["O", "1a", 0.0431, 0.8989, 0.2655], ["O", "1a", 0.0847, 0.7391, 0.9443], ["O", "1a", 0.1153, 0.309, 0.4958], ["O", "1a", 0.1854, 0.3874, 0.9809], ["O", "1a", 0.2415, 0.5832, 0.4436], ["O", "1a", 0.2637, 0.0396, 0.9042], ["O", "1a", 0.31, 0.4926, 0.1185], ["O", "1a", 0.39, 0.9784, 0.1852], ["O", "1a", 0.4069, 0.571, 0.7559], ["O", "1a", 0.441, 0.2396, 0.5878], ["O", "1a", 0.4937, 0.1148, 0.3127], ["O", "1a", 0.5184, 0.8875, 0.6628], ["O", "1a", 0.5702, 0.7524, 0.4091], ["O", "1a", 0.5839, 0.439, 0.2436], ["O", "1a", 0.6178, 0.9963, 0.8138], ["O", "1a", 0.6614, 0.5164, 0.891], ["O", "1a", 0.7407, 0.9417, 0.0864], ["O", "1a", 0.752, 0.4052, 0.5746], ["O", "1a", 0.8113, 0.6148, 0.0023], ["O", "1a", 0.8891, 0.6585, 0.52], ["O", "1a", 0.8999, 0.2607, 0.0469], ["O", "1a", 0.9423, 0.0823, 0.7417], ["O", "1a", 0.9762, 0.1845, 0.3915], ["O", "1a", 0.9986, 0.8087, 0.6199]], "relaxed_in": "r²SCAN+U (U = 2.3 eV on Co and 1.4 eV on Ti)", "starting_structure": "a calculated one from the Materials Project"}, "values": {"sites": {"Co1": {"Vzz_1e21_V_per_m2": 7.59, "asymmetry": 0.9, "Vzz_axis": "at 52° to its shortest bond (to O)", "isotope": "59Co", "quadrupole_coupling_size_MHz": 77.1, "highest_NQR_line_MHz": 15.1}, "Co2": {"Vzz_1e21_V_per_m2": 10.1, "asymmetry": 0.23, "Vzz_axis": "at 52° to its shortest bond (to O)", "isotope": "59Co", "quadrupole_coupling_size_MHz": 102, "highest_NQR_line_MHz": 21.8}, "Co3": {"Vzz_1e21_V_per_m2": -7.45, "asymmetry": 0.87, "Vzz_axis": "at 58° to its shortest bond (to O)", "isotope": "59Co", "quadrupole_coupling_size_MHz": 75.7, "highest_NQR_line_MHz": 14.9}, "Ti1": {"Vzz_1e21_V_per_m2": -0.27, "asymmetry": 0.98, "isotope": "49Ti", "quadrupole_coupling_size_MHz": 1.59, "highest_NQR_line_MHz": 0.306}, "Ti2": {"Vzz_1e21_V_per_m2": 0.56, "asymmetry": 0.62, "isotope": "49Ti", "quadrupole_coupling_size_MHz": 3.36, "highest_NQR_line_MHz": 0.691}, "Ti3": {"Vzz_1e21_V_per_m2": 0.55, "asymmetry": 0.39, "isotope": "49Ti", "quadrupole_coupling_size_MHz": 3.28, "highest_NQR_line_MHz": 0.691}, "P1": {"Vzz_1e21_V_per_m2": -2.53, "asymmetry": 0.76}, "P2": {"Vzz_1e21_V_per_m2": -3.61, "asymmetry": 0.25}, "P3": {"Vzz_1e21_V_per_m2": -2.47, "asymmetry": 0.77}, "P4": {"Vzz_1e21_V_per_m2": -3.56, "asymmetry": 0.24}, "P5": {"Vzz_1e21_V_per_m2": -2.44, "asymmetry": 0.77}, "P6": {"Vzz_1e21_V_per_m2": -3.54, "asymmetry": 0.25}, "O1": {"Vzz_1e21_V_per_m2": 10.1, "asymmetry": 0.48, "isotope": "17O", "quadrupole_coupling_size_MHz": 6.23, "highest_NQR_line_MHz": 1.8}, "O2": {"Vzz_1e21_V_per_m2": 9.41, "asymmetry": 0.66, "isotope": "17O", "quadrupole_coupling_size_MHz": 5.82, "highest_NQR_line_MHz": 1.63}, "O3": {"Vzz_1e21_V_per_m2": 9.85, "asymmetry": 0.04, "isotope": "17O", "quadrupole_coupling_size_MHz": 6.1, "highest_NQR_line_MHz": 1.83}, "O4": {"Vzz_1e21_V_per_m2": 9.11, "asymmetry": 0.22, "isotope": "17O", "quadrupole_coupling_size_MHz": 5.64, "highest_NQR_line_MHz": 1.68}, "O5": {"Vzz_1e21_V_per_m2": 9.43, "asymmetry": 0.75, "isotope": "17O", "quadrupole_coupling_size_MHz": 5.84, "highest_NQR_line_MHz": 1.61}, "O6": {"Vzz_1e21_V_per_m2": 9.98, "asymmetry": 0.4, "isotope": "17O", "quadrupole_coupling_size_MHz": 6.18, "highest_NQR_line_MHz": 1.8}, "O7": {"Vzz_1e21_V_per_m2": 9.83, "asymmetry": 0.05, "isotope": "17O", "quadrupole_coupling_size_MHz": 6.09, "highest_NQR_line_MHz": 1.83}, "O8": {"Vzz_1e21_V_per_m2": 9.1, "asymmetry": 0.15, "isotope": "17O", "quadrupole_coupling_size_MHz": 5.64, "highest_NQR_line_MHz": 1.68}, "O9": {"Vzz_1e21_V_per_m2": 9.63, "asymmetry": 0.62, "isotope": "17O", "quadrupole_coupling_size_MHz": 5.96, "highest_NQR_line_MHz": 1.68}, "O10": {"Vzz_1e21_V_per_m2": 9.45, "asymmetry": 0.74, "isotope": "17O", "quadrupole_coupling_size_MHz": 5.85, "highest_NQR_line_MHz": 1.62}, "O11": {"Vzz_1e21_V_per_m2": 9.83, "asymmetry": 0.04, "isotope": "17O", "quadrupole_coupling_size_MHz": 6.09, "highest_NQR_line_MHz": 1.83}, "O12": {"Vzz_1e21_V_per_m2": 9.52, "asymmetry": 0.05, "isotope": "17O", "quadrupole_coupling_size_MHz": 5.89, "highest_NQR_line_MHz": 1.77}, "O13": {"Vzz_1e21_V_per_m2": 9.58, "asymmetry": 0.6, "isotope": "17O", "quadrupole_coupling_size_MHz": 5.93, "highest_NQR_line_MHz": 1.68}, "O14": {"Vzz_1e21_V_per_m2": 9.53, "asymmetry": 0.75, "isotope": "17O", "quadrupole_coupling_size_MHz": 5.9, "highest_NQR_line_MHz": 1.63}, "O15": {"Vzz_1e21_V_per_m2": 9.97, "asymmetry": 0.1, "isotope": "17O", "quadrupole_coupling_size_MHz": 6.17, "highest_NQR_line_MHz": 1.85}, "O16": {"Vzz_1e21_V_per_m2": 9.54, "asymmetry": 0.06, "isotope": "17O", "quadrupole_coupling_size_MHz": 5.91, "highest_NQR_line_MHz": 1.77}, "O17": {"Vzz_1e21_V_per_m2": 9.42, "asymmetry": 0.66, "isotope": "17O", "quadrupole_coupling_size_MHz": 5.83, "highest_NQR_line_MHz": 1.63}, "O18": {"Vzz_1e21_V_per_m2": 9.57, "asymmetry": 0.6, "isotope": "17O", "quadrupole_coupling_size_MHz": 5.93, "highest_NQR_line_MHz": 1.68}, "O19": {"Vzz_1e21_V_per_m2": 9.96, "asymmetry": 0.1, "isotope": "17O", "quadrupole_coupling_size_MHz": 6.16, "highest_NQR_line_MHz": 1.85}, "O20": {"Vzz_1e21_V_per_m2": 9.52, "asymmetry": 0.06, "isotope": "17O", "quadrupole_coupling_size_MHz": 5.89, "highest_NQR_line_MHz": 1.77}, "O21": {"Vzz_1e21_V_per_m2": 9.95, "asymmetry": 0.4, "isotope": "17O", "quadrupole_coupling_size_MHz": 6.16, "highest_NQR_line_MHz": 1.79}, "O22": {"Vzz_1e21_V_per_m2": 9.5, "asymmetry": 0.67, "isotope": "17O", "quadrupole_coupling_size_MHz": 5.88, "highest_NQR_line_MHz": 1.64}, "O23": {"Vzz_1e21_V_per_m2": 9.07, "asymmetry": 0.13, "isotope": "17O", "quadrupole_coupling_size_MHz": 5.61, "highest_NQR_line_MHz": 1.68}, "O24": {"Vzz_1e21_V_per_m2": 9.99, "asymmetry": 0.1, "isotope": "17O", "quadrupole_coupling_size_MHz": 6.18, "highest_NQR_line_MHz": 1.85}}}, "ground_state": {"method": "r²SCAN+U", "program": "dft", "energy_above_hull_meV_per_atom": 22, "magnetic_order": "ferrimagnetic", "kind_of_order_is_decided_in_this_method": false}, "notes_on_the_results": {"notes": ["By Löwdin's projections, Co1's d orbitals hold 7.17 electrons, and dxy + dx²−y² − (dxz + dyz)/2 − dz² is +0.27, with z along the axis of Vzz; Co2's d orbitals hold 7.19 electrons, and dxy + dx²−y² − (dxz + dyz)/2 − dz² is +0.38, with z along the axis of Vzz; Co3's d orbitals hold 7.17 electrons, and dxy + dx²−y² − (dxz + dyz)/2 − dz² is −0.21, with z along the axis of Vzz. These counts move charge from anions to cations, so they compare only between sites with like neighbours, and to about 0.03 electron. A positive imbalance makes Vzz more positive, but uneven p orbitals, which aren't counted, often outweigh it.", "Where the asymmetry is near 1, Vzz's sign and axis say little.", "The remaining notes are on the crystal's structure and ground state.", "The crystal's structure is within 0.1 Å of space group R3.", "The crystal's relaxation began in space group R3 with 36 atoms in the primitive cell, and didn't keep that symmetry.", "The magnetic order is undecided, since the lowest states are too close to rank with confidence.", "The electrons with a U may settle in several states, and this is the lowest that a search found in this cell."]}, "run_times": {"this_property": ["r²SCAN+U single point with electric field gradients (36 atoms, 144 k-points, spin-polarised): 9.1 min on 16 vCPUs (Intel Xeon).", "r²SCAN+U single point (36 atoms, 144 k-points, spin-polarised): 8.1 min on 16 vCPUs (Intel Xeon).", "Together these used 4.6 vCPU-hours."]}}